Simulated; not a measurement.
{"property": "core-level binding energies and their shifts (XPS)", "surface": "amorphous SiO₂ with 4.1 Si–CH₃ per nm²", "species": "HfI4 (hafnium tetraiodide), adsorbed whole. Its Hf is bonded to 2 O of the surface.", "structure_from": "r²SCAN+rVV10 in our DFT code relaxed it, after a search with a learned potential. It's the lowest structure found in which the adsorbate stays whole, but the search also met a lower product of a reaction. In that functional it lies at -0.82 eV from the clean slab and the free adsorbate.", "series": ["Core levels after adsorption of compounds of Hf on amorphous SiO₂ with 4.1 Si–CH₃ per nm², changing the ligands", "Core levels after adsorption of HfI4 on the metals, nitrides and oxides that meet in selective deposition, changing the surface", "Core levels after adsorption of HfI4 on amorphous SiO₂, changing how the surface is ended"], "slab": "The slab was cut from a glass that the learned potential PET-MAD-S 1.6 quenched from the melt, and that r²SCAN+rVV10 relaxed to zero stress. Its lower part is held, and the cut bonds there are capped with H or OH. That potential chose which silanols to condense, and annealed the top, and r²SCAN+rVV10 then chose among several forms. CH₃ took the place of every silanol's OH, and one Si bears two. Here its cell has 54 O, 29 Si, 24 H, 6 C, Hf and 4 I in all, on 1.45 nm², which makes 0.69 of the added species per nm². This is one patch of 1.5 nm² of one glass, whose sites differ from each other and from other patches'. It has strained small rings, and hollows about 5 Å deep. Its CH₃ are crowded, so taking one off can also release strain.", "definition": "A binding energy is the energy that takes one electron out of that atom's core shell, with the other electrons relaxed and the nuclei held, as in the main line of an X-ray photoelectron spectrum (XPS). It counts from the clean face's vacuum level, with the substrate's own lines held where they are on the clean face, as spectra are aligned in practice. A measured spectrum counts from the sample's Fermi level, and so lies several eV lower, so it's the distances between the lines here, the substrate's included, that compare with one. A shift is this line less the other, so that a positive one is a higher binding energy. Its initial-state part is the change in the depth of the shell's Kohn–Sham level without a hole, and its final-state part is the rest, which is negative where the hole is better screened. Satellites, multiplets and vibrations are left out.", "method": "Plane-wave PAW DFT in VASP 6.6.1, in r²SCAN, HSE06 and PBEsol, all on that one structure, with a cutoff of 450 eV, real-space projectors, Gaussian smearing of 0.05 eV, the Γ point, and the Coulomb kernel cut off across the vacuum. The PAW files are O, Si_GW, H, C, Hf_sv_GW and I. Each energy is the difference of two self-consistent total energies, with and without the hole (ΔSCF). The hole is spherical and has no spin, and the rest of the core is frozen. The runs have no spin. The electron leaves the slab. Our own classical correction turns the thin slab, with a hole in every cell, into a thick solid with one hole. It treats the hole as a charge in a layered dielectric (after Komsa and Pasquarello, Phys. Rev. Lett. 110, 095505, 2013), whose permittivity is the slab's own answer to a field in r²SCAN. With a hole the bands' fillings are held, with few or no empty bands, so VASP's warnings of too few bands and of their order are expected. The energy is minimised until a step gains under 3 meV, or for at most 16 steps (twice, if those still gain over 30), in PBEsol from the ground state's orbitals, and then in each other functional from the last one's. That aims at the state which grows out of the ground state, though where the hole pulls an empty level down, electrons can drift into it. Charges are Bader's, from critic2, and count the hole's own. They're only a rough guide to a shift, since a hole makes its atom's basin swell, and the border between two atoms of one element moves easily. So a species' gain of Bader electrons overstates what the hole draws from the slab, most of all where its atom is bonded to the surface. A bond here is a distance within about 0.4 Å of the sum of two covalent radii.", "scale": "The calculation gives only differences, so each functional is made to match one measured line of each element, which no shift depends on: Hf 4f7/2 at 14.2 eV from the Fermi level in hafnium (as given by the X-Ray Data Booklet), with HSE06 made to match r²SCAN on HfCl4 gas instead; I 3d5/2 at 627.56 eV in HI gas (as given by Beach, 1985); O 1s at 539.9 eV in H2O gas (as given by Ozaki et al., 2016); Si 2p3/2 at 107.1 eV in SiH4 gas (our estimate from the 107.3 eV that Ozaki et al., 2016 give for Si 2p, which we take for the doublet's centre). ", "known_errors": "Our lab check was on OH, water and small molecules on oxides, half of them on TiO₂. r²SCAN missed 14 measured shifts between two lines of one element in one sample by 0.30 eV on average, or 11% of their mean size (HSE06 by 0.31 eV and PBEsol by 0.29 eV), and by 1.1 at most, and had the right sign in 14 of the 14 of 0.2 eV or more. It missed 4 distances between lines of unlike elements by 0.34 eV on average, or 0.16% (HSE06 by 0.26 eV and PBEsol by 0.53 eV), and by 0.5 at most. That met our own marks. It had no case like this one, with such a species on this sort of substrate, so these values' errors may be larger. A transition metal's own line in a compound is less sure: r²SCAN missed 6 measured shifts of Ti, Cr, Fe and Co between gases by 0.45 eV on average, or 18% (HSE06 by 0.30 eV). The scale of Hf is set in a metallic crystal, and carries over to other materials less well. On such scales r²SCAN's binding energies of gases were off from measurements by -0.1 to +0.1 eV for Sn, -1.2 to -0.3 eV for Ti, -1.1 to -0.3 eV for Cr, +0.3 to +0.4 eV for Fe and +0.2 to +0.9 eV for Co (at most 0.3%), and no other element was tested. A distance between such a line and another element's has that error too, and shifts between like compounds should be surer. On the molecules by which we chose the PAW files, r²SCAN's shifts differed on average from those of all-electron PySCF, whose whole core relaxes, by 0.04 eV for Hf (2%; 3 molecules; 0.25 eV in the final-state part alone), 0.05 eV for I (1%; 3 molecules; 0.32 eV in the final-state part alone), 0.03 eV for O (2%; 8 molecules; 0.05 eV in the final-state part alone) and 0.18 eV for Si (7%; 6 molecules; 0.11 eV in the final-state part alone). In tests on a few insulators and semiconductors, a line moved by 0.03 eV on average and 0.16 at most with the holes twice as far apart, at the same coverage (21 holes, in PBEsol); by 0.03 eV on average and 0.10 at most with a thicker slab (9 holes, in PBEsol); by 0.01 eV on average and 0.08 at most with a finer k-mesh (15 holes, in PBEsol); by 0.03 eV on average and 0.13 at most with a cutoff of 600 eV and exact projectors (9 holes, in r²SCAN). Between our thin slabs of one compound, the distance of the substrate's own lines from each other varies by up to about 0.4 eV (0.7 in SrTiO₃). No shift of a surface species from a free molecule was checked against measurements, and such a one also has the error of the face's vacuum level. The lines are for this coverage, and include the field of the species in the other cells. In three PBEsol tests outside metals, a quarter of the coverage moved a line by 0.14 to 0.37 eV, or 14 to 27% of the species' change to the vacuum level. A line also depends on its structure: bonds 0.02 Å shorter moved one molecule's Hf 4f by 0.22 eV.", "substrate": {"about": "Its own lines are of a hole on one atom near the clean slab's middle, which is only 5 Å under its outermost atoms, moved by their initial-state shifts to the mean of that element's atoms there.", "binding_energy_eV": {"Si 2p3/2": {"r²SCAN": 108.09, "HSE06": 108.1, "PBEsol": 107.83}, "O 1s": {"r²SCAN": 537.34, "HSE06": 537.28, "PBEsol": 537.31}}, "standard_deviation_of_those_atoms'_levels_in_r²SCAN_eV": {"Si": 0.22, "O": 0.18}, "electronic_permittivity_in_the_slab's_middle_in_r²SCAN": 2.3, "change_of_the_vacuum_level_from_the_clean_face's_in_r²SCAN_eV": 1.13}, "lines": [{"line": "Hf 4f7/2", "atom": "Hf1", "which_is": "Hf in HfI4, bonded to 4 I, and to 2 O of the surface", "atoms_like_it_with_itself": 1, "bond_lengths_ang": {"I": [2.7, 2.71, 2.78, 2.8], "surface O": [2.34, 2.42]}, "height_over_the_clean_face's_outermost_heavy_atom_ang": 0.5, "binding_energy_eV": {"r²SCAN": 21.79, "HSE06": 21.86, "PBEsol": 21.4}, "shifts": [{"from": "free HfI4's Hf bonded to 4 I", "eV": {"r²SCAN": -1.5, "HSE06": -1.48, "PBEsol": -1.56}, "initial-state_part_in_r²SCAN_eV": -0.87, "final-state_part_in_r²SCAN_eV": -0.63}], "in_r²SCAN": {"bader_charge_without_and_with_the_hole_e": [2.12, 1.9], "species'_gain_of_bader_electrons_with_the_hole": 0.14, "correction_for_the_hole's_images_already_included_eV": 2.43}}, {"line": "I 3d5/2", "atom": "I2", "which_is": "I in HfI4, bonded to Hf", "atoms_like_it_with_itself": 4, "bond_lengths_ang": {"Hf": [2.78]}, "height_over_the_clean_face's_outermost_heavy_atom_ang": 0.4, "binding_energy_eV": {"r²SCAN": 623.79, "HSE06": 623.82, "PBEsol": 623.83}, "shifts": [{"from": "free HfI4's I bonded to Hf", "eV": {"r²SCAN": -2.51, "HSE06": -2.52, "PBEsol": -2.49}, "initial-state_part_in_r²SCAN_eV": -1.81, "final-state_part_in_r²SCAN_eV": -0.7}], "in_r²SCAN": {"bader_charge_without_and_with_the_hole_e": [-0.56, 0.1], "species'_gain_of_bader_electrons_with_the_hole": 0.1, "range_of_the_like_atoms'_initial-state_shifts_from_this_one_eV": [-0.04, 0.38], "correction_for_the_hole's_images_already_included_eV": 2.39}}, {"line": "O 1s", "atom": "O3", "which_is": "surface O bonded to 2 Si, and to Hf of the species", "atoms_like_it_with_itself": 2, "bond_lengths_ang": {"Si": [1.63, 1.67], "species Hf": [2.34]}, "height_over_the_clean_face's_outermost_heavy_atom_ang": -1.5, "binding_energy_eV": {"r²SCAN": 537.79, "HSE06": 537.78, "PBEsol": 537.73}, "shifts": [{"from": "the substrate's own line", "eV": {"r²SCAN": 0.45, "HSE06": 0.5, "PBEsol": 0.43}, "initial-state_part_in_r²SCAN_eV": 0.8, "final-state_part_in_r²SCAN_eV": -0.35}], "in_r²SCAN": {"bader_charge_without_and_with_the_hole_e": [-1.62, -0.94], "range_of_the_like_atoms'_initial-state_shifts_from_this_one_eV": [0.0, 0.24], "correction_for_the_hole's_images_already_included_eV": 2.28}}], "agreement_of_the_functionals": {"shifts_whose_sign_they_agree_on": 3, "shifts_whose_sign_they_disagree_on": 0, "their_mean_span": "0.06 eV, or 4% of the shifts' mean size"}, "clean_face's_top_atoms'_binding_energies_in_r²SCAN_eV": ["O bonded to 2 Si, 1.6 Å deep: 537.11"], "structure": {"about": "In Å, with z along the outward normal. The atoms with lines are numbered, and the rest of the species and the slab's nearest atoms follow.", "cell_ang": [[12.048, 0.0, 0.0], [-0.184, 12.041, 0.0], [0.0, 0.0, 23.0]], "atoms": ["Hf1 0.00 0.00 0.00", "I2 0.68 -2.70 -0.10", "O3 1.18 0.26 -2.01", "I -0.66 2.66 -0.56", "I -2.20 -0.39 1.51", "I 2.04 0.66 1.65", "Si 0.02 -0.01 -3.14", "Si 2.66 0.82 -2.53", "O -1.08 -0.66 -2.07", "O 2.59 2.35 -2.07", "O 0.59 -1.12 -4.13", "O 2.52 0.79 -4.19", "O -0.52 1.34 -3.79", "C 3.94 -0.29 -1.85", "H -3.44 2.31 -0.88", "H 3.62 -1.32 -2.03", "H 3.39 -3.30 -1.34", "H 4.03 -0.14 -0.77", "H 2.98 -5.00 -1.50", "H -2.38 -4.55 -0.45"]}, "run_times": ["the ground state of a slab in VASP, in PBEsol and then r²SCAN and then HSE06, with its answer to a field (118 atoms): 984 s on 16 vCPUs (AMD EPYC).", "a core hole of a slab in VASP, in PBEsol and then r²SCAN and then HSE06, 3 runs (118 atoms): 654 to 1,044 s each on 16 vCPUs (AMD EPYC)."]}